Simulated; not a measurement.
{"formula": "Cu5Au", "space_group": "Amm2", "property": "plasma frequency and Fermi velocity", "method": {"name": "r²SCAN", "program": "The DFT code and BoltzTraP2 26.3.1", "known_error": "In our tests on 28 metals, its plasma frequencies missed the measured ones by 13% in the median and were mostly too high, most of all in the magnets Fe and FeSn, at 1.7 and 2.6 times the measured."}, "notes": ["BoltzTraP2 interpolated the bands from 1128 irreducible k-points. The sums over the Fermi surface are at 300 K, without spin–orbit coupling. The plasma frequency is Drude's, unscreened. All electrons are taken to have one mean free path λ, which isn't calculated. Correlations that make electrons heavier are left out."], "caution": "The crystal's structure or ground state is in some doubt; see the notes after the results.", "structure": {"cell": {"a": 4.24, "b": 2.662, "c": 13.414}, "sites": [["Cu", "2a", 0, 0, 0], ["Cu", "2a", 0, 0, 0.319], ["Cu", "2a", 0, 0, 0.6591], ["Cu", "2b", 0.5, 0, 0.2063], ["Cu", "2b", 0.5, 0, 0.552], ["Au", "2b", 0.5, 0, 0.8804]], "relaxed_in": "r²SCAN", "starting_structure": "a calculated one from the Alexandria database"}, "values": {"plasma_frequency_eV": 7.68, "rms_fermi_velocity_1e5_m_per_s": 9.63, "resistivity_times_mean_free_path_1e-16_ohm_m2": 8.5, "lowest_plasma_frequency_eV": 7.03, "highest_plasma_frequency_eV": 8.27, "resistivity_times_mean_free_path_along_best_axis_1e-16_ohm_m2": 7.91, "resistivity_times_mean_free_path_along_worst_axis_1e-16_ohm_m2": 9.21}, "ground_state": {"method": "r²SCAN", "program": "dft", "energy_above_hull_meV_per_atom": 49, "magnetic_order": "none"}, "notes_on_the_results": {"notes": ["The plasma frequency is 8.27 eV along a, 7.70 along c and 7.03 along b, with a root mean square of 7.68. On their own k-mesh, these sums have 0.31 states per eV and atom at the Fermi level.", "The resistivity times λ is 7.91 × 10⁻¹⁶ Ω m² along a, 8.50 along c and 9.21 along b, with a harmonic mean of 8.50.", "The remaining notes are on the crystal's structure and ground state.", "Another structure of this formula, one from Alexandria in space group Cmmm, lies 40 meV per atom below the crystal."]}, "run_times": {"this_property": ["r²SCAN single point with band energies, 3 runs (6 atoms, 540 k-points): from 50 s (bands at 170 k-points) to 79 s (bands at 320 k-points) on 4 vCPUs (Intel Xeon), summing to 3.2 min.", "r²SCAN single point with band energies, 2 runs (6 atoms, 540 k-points): 22 s (bands at 465 k-points) and 32 s (bands at 1,128 k-points) on 16 vCPUs (Intel Xeon).", "BoltzTraP2, band interpolation and Boltzmann transport, 3 runs (6 atoms, 6 bands): from 10 s (170 irreducible k-points) to 14 s (1,128 irreducible k-points) on 4 vCPUs (AMD EPYC), summing to 34 s.", "Together these used 30 vCPU-minutes."]}}